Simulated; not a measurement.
{"material": "amorphous Zr₀.₆Nb₀.₄O₂.₂ on GaN", "family": "amorphous insulators on GaN and silicon carbide", "design": {"channel": "GaN", "host": "Zr", "guest": "Nb", "share": 0.4, "nitrogen": 0}, "what": "one periodic stack of amorphous Zr₀.₆Nb₀.₄O₂.₂ and GaN(0001), with two interfaces", "formula": "Ga120Nb14Zr21H18N120O86", "method": "Quenched from the melt with the learned potential PET-MAD, and partly relaxed in r²SCAN with the channel's inner planes held. The barriers use this stack's line-up, HSE06 edges for the channel, and dielectric-dependent PBE0 edges for the vibrating glass. The channel is two mirrored halves, whose backs are capped with hydrogen and face each other across a gap.", "check_against_measurements": {"summary": "Barriers for holes were compared with 18 photoemission values from three groups, mostly of simple oxides on GaN. A change of insulator within one group's values was 0.63 eV off, against 1.03 eV for predicting no change, but among the metal oxides alone it was hardly better than predicting no change. Barriers for electrons failed the same check (1.6 eV off, no better than no change), and oxynitrides, the interface's own dipole and the other properties are unchecked.", "properties": {"barrier for holes": {"bar": "missed, with an error in a change of 0.63 eV, where 0.5 was allowed and predicting no change gives 1.03", "least_change_taken_as_resolved": "0.65 eV"}}, "failed": {"barrier for electrons": "an error in a change of 1.63 eV, against a bar of 0.50 and 1.60 for predicting no change"}}, "known_limit": "Against 12 measured cases on GaN and SiC, ten of this method's conduction edges were within about 0.8 eV, as often high as low. MgO's was about 3 eV too low, and that of an oxide of Al and Ti 1.5 eV too high. So a change in the barrier for electrons between insulators was no better than predicting none.", "caveats": ["By our own rule, a cell is partly crystallised if its cations' strongest Bragg peak is over half a perfect crystal's. Glassy ones have 0.15 to 0.4 of it, and some lie between.", "The hybrid's gaps of these glasses can miss those of real films by about 2 eV either way. Silica's is 9.9 eV against a measured 8.9 (Afanas'ev and Stesmans, 2000), and MgO's barriers on GaN are 2.3 eV for holes and 0.1 for electrons, against a measured 1.2 and 2.8 (Supardan and colleagues, 2019)."], "against_photoemission": "This very pair wasn't compared. In the check's ZrO₂ on GaN, the insulator's conduction edge over the channel's valence edge is 0.32 eV below one group's measured value, and the barrier for holes is 0.75 eV above one group's measured value. This design may miss by another amount.", "quench_ps": 13.8, "partly_crystallised": false, "strongest_bragg_peak_of_the_cations": 0.348, "barriers_ev": {"electrons": 0.857, "holes": 1.247}, "r2scan_gap_at_one_k_point_ev": 2.259, "largest_force_left_ev_angstrom": 0.117, "structure_from_learned_potential": {"lattice_angstrom": [[9.567, 5.524, 0.0], [-9.567, 5.524, 0.0], [0.0, 0.0, 46.597]], "sites_fractional": [["Ga", 0.9993, 0.5033, 0.6036], ["Ga", 0.1617, 0.8301, 0.6003], ["Ga", 0.995, 0.999, 0.5994], ["Ga", 0.1659, 0.3331, 0.6041], ["Ga", 0.3305, 0.6702, 0.603], ["Ga", 0.3265, 0.1605, 0.6017], ["Ga", 0.4969, 0.4956, 0.6021], ["Ga", 0.6641, 0.8302, 0.6016], ["Ga", 0.5021, 0.0021, 0.6036], ["Ga", 0.6673, 0.3334, 0.6011], ["Ga", 0.8322, 0.6659, 0.6023], ["Ga", 0.8322, 0.1691, 0.6018], ["N", 0.1624, 0.6648, 0.5875], ["N", 0.3329, 0.9974, 0.5889], ["N", 0.1639, 0.1678, 0.5878], ["N", 0.3317, 0.5015, 0.5897], ["N", 0.4991, 0.8349, 0.5889], ["N", 0.4962, 0.3274, 0.5886], ["N", 0.6631, 0.6609, 0.5882], ["N", 0.8287, 0.0008, 0.588], ["N", 0.6654, 0.167, 0.5876], ["N", 0.8337, 0.5005, 0.588], ["N", 0.9954, 0.8316, 0.587], ["N", 0.0021, 0.3369, 0.5899], ["Ga", 0.1658, 0.6658, 0.5463], ["Ga", 0.3341, 0.9999, 0.5467], ["Ga", 0.1667, 0.1676, 0.5463], ["Ga", 0.3329, 0.5003, 0.5473], ["Ga", 0.4996, 0.8337, 0.547], ["Ga", 0.4998, 0.3326, 0.5466], ["Ga", 0.6664, 0.6656, 0.5465], ["Ga", 0.8322, 0.0002, 0.5462], ["Ga", 0.6663, 0.1664, 0.5464], ["Ga", 0.8341, 0.5004, 0.5465], ["Ga", 0.999, 0.8324, 0.5458], ["Ga", 0.0009, 0.3345, 0.5473], ["N", 0.0, 0.5, 0.5327], ["N", 0.1667, 0.8333, 0.5327], ["N", 0.0, 0.0, 0.5327], ["N", 0.1667, 0.3333, 0.5327], ["N", 0.3333, 0.6667, 0.5327], ["N", 0.3333, 0.1667, 0.5327], ["N", 0.5, 0.5, 0.5327], ["N", 0.6667, 0.8333, 0.5327], ["N", 0.5, 0.0, 0.5327], ["N", 0.6667, 0.3333, 0.5327], ["N", 0.8333, 0.6667, 0.5327], ["N", 0.8333, 0.1667, 0.5327], ["Ga", 0.0, 0.5, 0.4907], ["Ga", 0.1667, 0.8333, 0.4907], ["Ga", 0.0, 0.0, 0.4907], ["Ga", 0.1667, 0.3333, 0.4907], ["Ga", 0.3333, 0.6667, 0.4907], ["Ga", 0.3333, 0.1667, 0.4907], ["Ga", 0.5, 0.5, 0.4907], ["Ga", 0.6667, 0.8333, 0.4907], ["Ga", 0.5, 0.0, 0.4907], ["Ga", 0.6667, 0.3333, 0.4907], ["Ga", 0.8333, 0.6667, 0.4907], ["Ga", 0.8333, 0.1667, 0.4907], ["N", 0.1667, 0.6667, 0.4769], ["N", 0.3333, 1.0, 0.4769], ["N", 0.1667, 0.1667, 0.4769], ["N", 0.3333, 0.5, 0.4769], ["N", 0.5, 0.8333, 0.4769], ["N", 0.5, 0.3333, 0.4769], ["N", 0.6667, 0.6667, 0.4769], ["N", 0.8333, 1.0, 0.4769], ["N", 0.6667, 0.1667, 0.4769], ["N", 0.8333, 0.5, 0.4769], ["N", 0.0, 0.8333, 0.4769], ["N", 1.0, 0.3333, 0.4769], ["Ga", 0.1667, 0.6667, 0.4349], ["Ga", 0.3333, 1.0, 0.4349], ["Ga", 0.1667, 0.1667, 0.4349], ["Ga", 0.3333, 0.5, 0.4349], ["Ga", 0.5, 0.8333, 0.4349], ["Ga", 0.5, 0.3333, 0.4349], ["Ga", 0.6667, 0.6667, 0.4349], ["Ga", 0.8333, 1.0, 0.4349], ["Ga", 0.6667, 0.1667, 0.4349], ["Ga", 0.8333, 0.5, 0.4349], ["Ga", 0.0, 0.8333, 0.4349], ["Ga", 1.0, 0.3333, 0.4349], ["N", 0.0, 0.5, 0.4212], ["N", 0.1667, 0.8333, 0.4212], ["N", 0.0, 0.0, 0.4212], ["N", 0.1667, 0.3333, 0.4212], ["N", 0.3333, 0.6667, 0.4212], ["N", 0.3333, 0.1667, 0.4212], ["N", 0.5, 0.5, 0.4212], ["N", 0.6667, 0.8333, 0.4212], ["N", 0.5, 0.0, 0.4212], ["N", 0.6667, 0.3333, 0.4212], ["N", 0.8333, 0.6667, 0.4212], ["N", 0.8333, 0.1667, 0.4212], ["Ga", 0.0, 0.5, 0.3792], ["Ga", 0.1667, 0.8333, 0.3792], ["Ga", 0.0, 0.0, 0.3792], ["Ga", 0.1667, 0.3333, 0.3792], ["Ga", 0.3333, 0.6667, 0.3792], ["Ga", 0.3333, 0.1667, 0.3792], ["Ga", 0.5, 0.5, 0.3792], ["Ga", 0.6667, 0.8333, 0.3792], ["Ga", 0.5, 0.0, 0.3792], ["Ga", 0.6667, 0.3333, 0.3792], ["Ga", 0.8333, 0.6667, 0.3792], ["Ga", 0.8333, 0.1667, 0.3792], ["N", 0.1667, 0.6667, 0.3654], ["N", 0.3333, 1.0, 0.3654], ["N", 0.1667, 0.1667, 0.3654], ["N", 0.3333, 0.5, 0.3654], ["N", 0.5, 0.8333, 0.3654], ["N", 0.5, 0.3333, 0.3654], ["N", 0.6667, 0.6667, 0.3654], ["N", 0.8333, 1.0, 0.3654], ["N", 0.6667, 0.1667, 0.3654], ["N", 0.8333, 0.5, 0.3654], ["N", 0.0, 0.8333, 0.3654], ["N", 1.0, 0.3333, 0.3654], ["H", 0.3333, 1.0, 0.3436], ["H", 0.1667, 0.1667, 0.3436], ["H", 0.3333, 0.5, 0.3436], ["H", 0.5, 0.8333, 0.3436], ["H", 0.6667, 0.6667, 0.3436], ["H", 0.6667, 0.1667, 0.3436], ["H", 0.8333, 0.5, 0.3436], ["H", 0.0, 0.8333, 0.3436], ["H", 1.0, 0.3333, 0.3436], ["Ga", 0.9992, 0.4968, 0.0012], ["Ga", 0.1693, 0.835, 0.0016], ["Ga", 0.0066, 0.0032, 0.9976], ["Ga", 0.1684, 0.3317, 0.0003], ["Ga", 0.3373, 0.6701, 0.9995], ["Ga", 0.3379, 0.1694, 0.0004], ["Ga", 0.5039, 0.5025, 0.0025], ["Ga", 0.6702, 0.8311, 0.0004], ["Ga", 0.5089, 0.0021, 0.0028], ["Ga", 0.6699, 0.3341, 0.0008], ["Ga", 0.8368, 0.6652, 0.9994], ["Ga", 0.8352, 0.168, 0.9984], ["N", 0.1679, 0.6656, 0.0135], ["N", 0.3392, 0.0029, 0.0142], ["N", 0.1707, 0.167, 0.014], ["N", 0.3348, 0.5023, 0.0131], ["N", 0.505, 0.8321, 0.0147], ["N", 0.5037, 0.3346, 0.0146], ["N", 0.6721, 0.667, 0.0145], ["N", 0.8373, 0.0014, 0.0119], ["N", 0.6728, 0.1703, 0.0143], ["N", 0.8343, 0.4988, 0.0146], ["N", 0.002, 0.8351, 0.013], ["N", 0.0013, 0.3309, 0.0141], ["Ga", 0.1669, 0.6662, 0.0556], ["Ga", 0.3341, 0.001, 0.056], ["Ga", 0.1669, 0.1664, 0.0555], ["Ga", 0.333, 0.5003, 0.0555], ["Ga", 0.5007, 0.8325, 0.0561], ["Ga", 0.5005, 0.333, 0.0561], ["Ga", 0.6681, 0.6671, 0.056], ["Ga", 0.8345, 0.0008, 0.0547], ["Ga", 0.6685, 0.1679, 0.056], ["Ga", 0.8333, 0.5, 0.0559], ["Ga", 0.9998, 0.8339, 0.0552], ["Ga", 0.9998, 0.3325, 0.0556], ["N", 0.0, 0.5, 0.0695], ["N", 0.1667, 0.8333, 0.0695], ["N", 0.0, 0.0, 0.0695], ["N", 0.1667, 0.3333, 0.0695], ["N", 0.3333, 0.6667, 0.0695], ["N", 0.3333, 0.1667, 0.0695], ["N", 0.5, 0.5, 0.0695], ["N", 0.6667, 0.8333, 0.0695], ["N", 0.5, 0.0, 0.0695], ["N", 0.6667, 0.3333, 0.0695], ["N", 0.8333, 0.6667, 0.0695], ["N", 0.8333, 0.1667, 0.0695], ["Ga", 0.0, 0.5, 0.1115], ["Ga", 0.1667, 0.8333, 0.1115], ["Ga", 0.0, 0.0, 0.1115], ["Ga", 0.1667, 0.3333, 0.1115], ["Ga", 0.3333, 0.6667, 0.1115], ["Ga", 0.3333, 0.1667, 0.1115], ["Ga", 0.5, 0.5, 0.1115], ["Ga", 0.6667, 0.8333, 0.1115], ["Ga", 0.5, 0.0, 0.1115], ["Ga", 0.6667, 0.3333, 0.1115], ["Ga", 0.8333, 0.6667, 0.1115], ["Ga", 0.8333, 0.1667, 0.1115], ["N", 0.1667, 0.6667, 0.1252], ["N", 0.3333, 1.0, 0.1252], ["N", 0.1667, 0.1667, 0.1252], ["N", 0.3333, 0.5, 0.1252], ["N", 0.5, 0.8333, 0.1252], ["N", 0.5, 0.3333, 0.1252], ["N", 0.6667, 0.6667, 0.1252], ["N", 0.8333, 1.0, 0.1252], ["N", 0.6667, 0.1667, 0.1252], ["N", 0.8333, 0.5, 0.1252], ["N", 0.0, 0.8333, 0.1252], ["N", 1.0, 0.3333, 0.1252], ["Ga", 0.1667, 0.6667, 0.1672], ["Ga", 0.3333, 1.0, 0.1672], ["Ga", 0.1667, 0.1667, 0.1672], ["Ga", 0.3333, 0.5, 0.1672], ["Ga", 0.5, 0.8333, 0.1672], ["Ga", 0.5, 0.3333, 0.1672], ["Ga", 0.6667, 0.6667, 0.1672], ["Ga", 0.8333, 1.0, 0.1672], ["Ga", 0.6667, 0.1667, 0.1672], ["Ga", 0.8333, 0.5, 0.1672], ["Ga", 0.0, 0.8333, 0.1672], ["Ga", 1.0, 0.3333, 0.1672], ["N", 0.0, 0.5, 0.1809], ["N", 0.1667, 0.8333, 0.1809], ["N", 0.0, 0.0, 0.1809], ["N", 0.1667, 0.3333, 0.1809], ["N", 0.3333, 0.6667, 0.1809], ["N", 0.3333, 0.1667, 0.1809], ["N", 0.5, 0.5, 0.1809], ["N", 0.6667, 0.8333, 0.1809], ["N", 0.5, 0.0, 0.1809], ["N", 0.6667, 0.3333, 0.1809], ["N", 0.8333, 0.6667, 0.1809], ["N", 0.8333, 0.1667, 0.1809], ["Ga", 0.0, 0.5, 0.2229], ["Ga", 0.1667, 0.8333, 0.2229], ["Ga", 0.0, 0.0, 0.2229], ["Ga", 0.1667, 0.3333, 0.2229], ["Ga", 0.3333, 0.6667, 0.2229], ["Ga", 0.3333, 0.1667, 0.2229], ["Ga", 0.5, 0.5, 0.2229], ["Ga", 0.6667, 0.8333, 0.2229], ["Ga", 0.5, 0.0, 0.2229], ["Ga", 0.6667, 0.3333, 0.2229], ["Ga", 0.8333, 0.6667, 0.2229], ["Ga", 0.8333, 0.1667, 0.2229], ["N", 0.1667, 0.6667, 0.2367], ["N", 0.3333, 1.0, 0.2367], ["N", 0.1667, 0.1667, 0.2367], ["N", 0.3333, 0.5, 0.2367], ["N", 0.5, 0.8333, 0.2367], ["N", 0.5, 0.3333, 0.2367], ["N", 0.6667, 0.6667, 0.2367], ["N", 0.8333, 1.0, 0.2367], ["N", 0.6667, 0.1667, 0.2367], ["N", 0.8333, 0.5, 0.2367], ["N", 0.0, 0.8333, 0.2367], ["N", 1.0, 0.3333, 0.2367], ["H", 0.3333, 1.0, 0.2586], ["H", 0.1667, 0.1667, 0.2586], ["H", 0.3333, 0.5, 0.2586], ["H", 0.5, 0.8333, 0.2586], ["H", 0.6667, 0.6667, 0.2586], ["H", 0.6667, 0.1667, 0.2586], ["H", 0.8333, 0.5, 0.2586], ["H", 0.0, 0.8333, 0.2586], ["H", 1.0, 0.3333, 0.2586], ["Zr", 0.7419, 0.7562, 0.6714], ["O", 0.7418, 0.0198, 0.6851], ["O", 0.7992, 0.5124, 0.8551], ["O", 0.7799, 0.6883, 0.8028], ["Zr", 0.8192, 0.8756, 0.8182], ["O", 0.1775, 0.1112, 0.6925], ["O", 0.1576, 0.676, 0.7493], ["O", 0.1525, 0.3203, 0.9611], ["O", 0.2501, 0.4674, 0.749], ["O", 0.275, 0.638, 0.6979], ["O", 0.7986, 0.7791, 0.9017], ["Nb", 0.1182, 0.9701, 0.6619], ["O", 0.4409, 0.8699, 0.8496], ["O", 0.5206, 0.4166, 0.8035], ["Zr", 0.6752, 0.122, 0.925], ["O", 0.991, 0.8024, 0.7449], ["Nb", 0.7252, 0.2839, 0.7452], ["O", 0.3018, 0.6938, 0.6401], ["Zr", 0.6519, 0.9352, 0.7248], ["O", 0.5349, 0.9971, 0.9635], ["O", 0.5274, 0.0315, 0.7039], ["O", 0.3466, 0.6047, 0.8143], ["O", 0.782, 0.3322, 0.9105], ["Nb", 0.0705, 0.3413, 0.755], ["O", 0.5075, 0.6082, 0.9038], ["Nb", 0.3589, 0.8698, 0.9434], ["O", 0.7578, 0.4888, 0.7367], ["O", 0.7524, 0.3151, 0.6917], ["O", 0.6415, 0.8742, 0.8048], ["O", 0.3577, 0.2014, 0.9607], ["Zr", 0.0103, 0.9805, 0.7259], ["O", 0.2797, 0.1338, 0.6412], ["Nb", 0.9954, 0.1772, 0.8727], ["O", 0.9407, 0.3977, 0.7415], ["O", 0.6542, 0.3269, 0.9598], ["Zr", 0.4056, 0.6184, 0.7229], ["O", 0.5145, 0.4992, 0.9623], ["O", 0.5341, 0.0407, 0.6426], ["O", 0.2287, 0.0373, 0.7468], ["Zr", 0.3754, 0.0726, 0.7099], ["O", 0.5489, 0.5286, 0.7474], ["O", 0.624, 0.1193, 0.8787], ["O", 0.1835, 0.3227, 0.644], ["Zr", 0.0373, 0.8698, 0.8872], ["O", 0.725, 0.1183, 0.749], ["O", 0.4967, 0.432, 0.86], ["Zr", 0.964, 0.6683, 0.8207], ["O", 0.9091, 0.7915, 0.8491], ["O", 0.4859, 0.792, 0.745], ["O", 0.2261, 0.8956, 0.6893], ["Zr", 0.1532, 0.4539, 0.8295], ["O", 0.6732, 0.4936, 0.9123], ["Nb", 0.527, 0.3714, 0.9404], ["O", 0.6259, 0.9184, 0.9137], ["O", 0.0556, 0.4998, 0.9109], ["Zr", 0.1538, 0.651, 0.8821], ["O", 0.7014, 0.3551, 0.6404], ["Zr", 0.6957, 0.6031, 0.8724], ["O", 0.3578, 0.7149, 0.9604], ["Nb", 0.4977, 0.7639, 0.8301], ["O", 0.0024, 0.9879, 0.7941], ["O", 0.6159, 0.2585, 0.8343], ["O", 0.4484, 0.2464, 0.6857], ["O", 0.5318, 0.2411, 0.7364], ["Zr", 0.0128, 0.3298, 0.9358], ["O", 0.3162, 0.1363, 0.8056], ["Zr", 0.393, 0.9959, 0.8789], ["O", 0.1415, 0.8339, 0.6397], ["O", 0.9823, 0.6045, 0.6964], ["O", 0.0519, 0.1795, 0.7408], ["O", 0.6306, 0.7297, 0.8498], ["Zr", 0.1866, 0.1382, 0.9309], ["O", 0.9971, 0.5336, 0.6442], ["Nb", 0.1699, 0.9931, 0.7856], ["O", 0.6646, 0.8, 0.6395], ["O", 0.0446, 0.0261, 0.9591], ["O", 0.5973, 0.7351, 0.7003], ["O", 0.9462, 0.8714, 0.6879], ["O", 0.3859, 0.435, 0.698], ["O", 0.1768, 0.8402, 0.8646], ["O", 0.0761, 0.5843, 0.8393], ["Nb", 0.4631, 0.2757, 0.8315], ["O", 0.914, 0.5797, 0.783], ["Nb", 0.3259, 0.3168, 0.6644], ["O", 0.8295, 0.1794, 0.9582], ["Nb", 0.9896, 0.631, 0.7397], ["O", 0.466, 0.4403, 0.6407], ["O", 0.2089, 0.8551, 0.9626], ["Zr", 0.8765, 0.53, 0.9324], ["O", 0.9483, 0.3173, 0.854], ["O", 0.6767, 0.7976, 0.9613], ["O", 0.4662, 0.0594, 0.9201], ["O", 0.1519, 0.3051, 0.9067], ["Nb", 0.6482, 0.7714, 0.9227], ["Nb", 0.6852, 0.1352, 0.668], ["O", 0.0422, 0.0542, 0.8933], ["O", 0.2122, 0.9863, 0.9118], ["Zr", 0.5614, 0.4203, 0.714], ["Zr", 0.683, 0.5164, 0.7767], ["O", 0.183, 0.3049, 0.8515], ["O", 0.3196, 0.7982, 0.9049], ["O", 0.2708, 0.5613, 0.8696], ["O", 0.8261, 0.6512, 0.6421], ["O", 0.1395, 0.8321, 0.8033], ["O", 0.8499, 0.641, 0.9612], ["O", 0.702, 0.5526, 0.6855], ["O", 0.8858, 0.0372, 0.8474], ["O", 0.704, 0.3298, 0.781], ["O", 0.8819, 0.1707, 0.9041], ["O", 0.8252, 0.1893, 0.6407], ["Zr", 0.3357, 0.429, 0.8846], ["Zr", 0.1825, 0.6975, 0.6701], ["O", 0.0595, 0.3368, 0.7952], ["O", 0.8201, 0.9236, 0.7363], ["O", 0.3633, 0.1418, 0.8621], ["O", 0.9872, 0.9792, 0.6385], ["Zr", 0.7682, 0.3087, 0.8658], ["Nb", 0.8256, 0.4931, 0.6659], ["O", 0.9769, 0.4683, 0.962], ["O", 0.3836, 0.3072, 0.912], ["O", 0.9867, 0.6808, 0.9028]]}, "structure_after_r2scan": {"lattice_angstrom": [[9.567, 5.524, 0.0], [-9.567, 5.524, 0.0], [0.0, 0.0, 46.597]], "sites_fractional": [["Ga", 0.9987, 0.5034, 0.6035], ["Ga", 0.1612, 0.8305, 0.6001], ["Ga", 0.9953, 0.9996, 0.5992], ["Ga", 0.1658, 0.333, 0.6035], ["Ga", 0.3299, 0.6706, 0.6031], ["Ga", 0.3261, 0.1607, 0.6016], ["Ga", 0.4969, 0.4966, 0.6015], ["Ga", 0.6641, 0.8304, 0.6015], ["Ga", 0.5015, 0.0027, 0.6033], ["Ga", 0.6669, 0.3334, 0.6012], ["Ga", 0.8314, 0.6659, 0.6022], ["Ga", 0.8316, 0.1691, 0.6021], ["N", 0.1619, 0.6652, 0.5876], ["N", 0.3322, 0.9978, 0.5888], ["N", 0.1642, 0.1681, 0.5876], ["N", 0.3315, 0.5022, 0.5895], ["N", 0.4988, 0.8352, 0.589], ["N", 0.4959, 0.3277, 0.5887], ["N", 0.6633, 0.6616, 0.588], ["N", 0.8288, 0.0014, 0.5881], ["N", 0.6655, 0.1675, 0.5877], ["N", 0.8332, 0.5006, 0.588], ["N", 0.9948, 0.8316, 0.5871], ["N", 0.0014, 0.3369, 0.5899], ["Ga", 0.1657, 0.6658, 0.5463], ["Ga", 0.3339, 0.9999, 0.5467], ["Ga", 0.1667, 0.1676, 0.5461], ["Ga", 0.3328, 0.5005, 0.5471], ["Ga", 0.4996, 0.8338, 0.547], ["Ga", 0.4997, 0.3324, 0.5466], ["Ga", 0.6666, 0.6658, 0.5464], ["Ga", 0.8322, 0.0004, 0.5463], ["Ga", 0.6663, 0.1665, 0.5464], ["Ga", 0.834, 0.5005, 0.5465], ["Ga", 0.9989, 0.8324, 0.5458], ["Ga", 0.0006, 0.3344, 0.5473], ["N", 0.0, 0.5, 0.5327], ["N", 0.1667, 0.8333, 0.5327], ["N", 0.0, 0.0, 0.5327], ["N", 0.1667, 0.3333, 0.5327], ["N", 0.3333, 0.6667, 0.5327], ["N", 0.3333, 0.1667, 0.5327], ["N", 0.5, 0.5, 0.5327], ["N", 0.6667, 0.8333, 0.5327], ["N", 0.5, 0.0, 0.5327], ["N", 0.6667, 0.3333, 0.5327], ["N", 0.8333, 0.6667, 0.5327], ["N", 0.8333, 0.1667, 0.5327], ["Ga", 0.0, 0.5, 0.4907], ["Ga", 0.1667, 0.8333, 0.4907], ["Ga", 0.0, 0.0, 0.4907], ["Ga", 0.1667, 0.3333, 0.4907], ["Ga", 0.3333, 0.6667, 0.4907], ["Ga", 0.3333, 0.1667, 0.4907], ["Ga", 0.5, 0.5, 0.4907], ["Ga", 0.6667, 0.8333, 0.4907], ["Ga", 0.5, 0.0, 0.4907], ["Ga", 0.6667, 0.3333, 0.4907], ["Ga", 0.8333, 0.6667, 0.4907], ["Ga", 0.8333, 0.1667, 0.4907], ["N", 0.1667, 0.6667, 0.4769], ["N", 0.3333, 1.0, 0.4769], ["N", 0.1667, 0.1667, 0.4769], ["N", 0.3333, 0.5, 0.4769], ["N", 0.5, 0.8333, 0.4769], ["N", 0.5, 0.3333, 0.4769], ["N", 0.6667, 0.6667, 0.4769], ["N", 0.8333, 1.0, 0.4769], ["N", 0.6667, 0.1667, 0.4769], ["N", 0.8333, 0.5, 0.4769], ["N", 0.0, 0.8333, 0.4769], ["N", 1.0, 0.3333, 0.4769], ["Ga", 0.1667, 0.6667, 0.4349], ["Ga", 0.3333, 1.0, 0.4349], ["Ga", 0.1667, 0.1667, 0.4349], ["Ga", 0.3333, 0.5, 0.4349], ["Ga", 0.5, 0.8333, 0.4349], ["Ga", 0.5, 0.3333, 0.4349], ["Ga", 0.6667, 0.6667, 0.4349], ["Ga", 0.8333, 1.0, 0.4349], ["Ga", 0.6667, 0.1667, 0.4349], ["Ga", 0.8333, 0.5, 0.4349], ["Ga", 0.0, 0.8333, 0.4349], ["Ga", 1.0, 0.3333, 0.4349], ["N", 0.0, 0.5, 0.4212], ["N", 0.1667, 0.8333, 0.4212], ["N", 0.0, 0.0, 0.4212], ["N", 0.1667, 0.3333, 0.4212], ["N", 0.3333, 0.6667, 0.4212], ["N", 0.3333, 0.1667, 0.4212], ["N", 0.5, 0.5, 0.4212], ["N", 0.6667, 0.8333, 0.4212], ["N", 0.5, 0.0, 0.4212], ["N", 0.6667, 0.3333, 0.4212], ["N", 0.8333, 0.6667, 0.4212], ["N", 0.8333, 0.1667, 0.4212], ["Ga", 0.0, 0.5, 0.3792], ["Ga", 0.1667, 0.8333, 0.3792], ["Ga", 0.0, 0.0, 0.3792], ["Ga", 0.1667, 0.3333, 0.3792], ["Ga", 0.3333, 0.6667, 0.3792], ["Ga", 0.3333, 0.1667, 0.3792], ["Ga", 0.5, 0.5, 0.3792], ["Ga", 0.6667, 0.8333, 0.3792], ["Ga", 0.5, 0.0, 0.3792], ["Ga", 0.6667, 0.3333, 0.3792], ["Ga", 0.8333, 0.6667, 0.3792], ["Ga", 0.8333, 0.1667, 0.3792], ["N", 0.1667, 0.6667, 0.3654], ["N", 0.3333, 1.0, 0.3654], ["N", 0.1667, 0.1667, 0.3654], ["N", 0.3333, 0.5, 0.3654], ["N", 0.5, 0.8333, 0.3654], ["N", 0.5, 0.3333, 0.3654], ["N", 0.6667, 0.6667, 0.3654], ["N", 0.8333, 1.0, 0.3654], ["N", 0.6667, 0.1667, 0.3654], ["N", 0.8333, 0.5, 0.3654], ["N", 0.0, 0.8333, 0.3654], ["N", 1.0, 0.3333, 0.3654], ["H", 0.3333, 1.0, 0.3436], ["H", 0.1667, 0.1667, 0.3436], ["H", 0.3333, 0.5, 0.3436], ["H", 0.5, 0.8333, 0.3436], ["H", 0.6667, 0.6667, 0.3436], ["H", 0.6667, 0.1667, 0.3436], ["H", 0.8333, 0.5, 0.3436], ["H", 0.0, 0.8333, 0.3436], ["H", 1.0, 0.3333, 0.3436], ["Ga", 0.9979, 0.4966, 0.0008], ["Ga", 0.1688, 0.8348, 0.0016], ["Ga", 0.0053, 0.0029, 0.9979], ["Ga", 0.1669, 0.3315, 0.0], ["Ga", 0.3371, 0.6702, 0.9996], ["Ga", 0.3366, 0.1694, 0.0004], ["Ga", 0.5029, 0.5032, 0.0024], ["Ga", 0.6695, 0.8315, 0.0006], ["Ga", 0.5077, 0.0023, 0.0025], ["Ga", 0.6683, 0.3348, 0.0006], ["Ga", 0.8359, 0.6654, 0.9992], ["Ga", 0.8334, 0.1676, 0.9983], ["N", 0.1673, 0.6652, 0.0133], ["N", 0.3384, 0.003, 0.0141], ["N", 0.17, 0.1675, 0.0141], ["N", 0.3337, 0.502, 0.0131], ["N", 0.5042, 0.8327, 0.0147], ["N", 0.5026, 0.3353, 0.0145], ["N", 0.6714, 0.667, 0.0145], ["N", 0.8366, 0.0019, 0.0121], ["N", 0.6714, 0.1708, 0.0141], ["N", 0.8338, 0.4991, 0.0145], ["N", 0.0015, 0.8348, 0.013], ["N", 0.9998, 0.3308, 0.0139], ["Ga", 0.1666, 0.6661, 0.0555], ["Ga", 0.3341, 0.001, 0.0559], ["Ga", 0.1668, 0.1666, 0.0556], ["Ga", 0.3327, 0.5001, 0.0555], ["Ga", 0.5006, 0.8327, 0.0561], ["Ga", 0.5004, 0.3332, 0.0561], ["Ga", 0.668, 0.667, 0.056], ["Ga", 0.8344, 0.001, 0.0548], ["Ga", 0.6683, 0.168, 0.0559], ["Ga", 0.8333, 0.5001, 0.0559], ["Ga", 0.9996, 0.8337, 0.0552], ["Ga", 0.9996, 0.3325, 0.0555], ["N", 0.0, 0.5, 0.0695], ["N", 0.1667, 0.8333, 0.0695], ["N", 0.0, 0.0, 0.0695], ["N", 0.1667, 0.3333, 0.0695], ["N", 0.3333, 0.6667, 0.0695], ["N", 0.3333, 0.1667, 0.0695], ["N", 0.5, 0.5, 0.0695], ["N", 0.6667, 0.8333, 0.0695], ["N", 0.5, 0.0, 0.0695], ["N", 0.6667, 0.3333, 0.0695], ["N", 0.8333, 0.6667, 0.0695], ["N", 0.8333, 0.1667, 0.0695], ["Ga", 0.0, 0.5, 0.1115], ["Ga", 0.1667, 0.8333, 0.1115], ["Ga", 0.0, 0.0, 0.1115], ["Ga", 0.1667, 0.3333, 0.1115], ["Ga", 0.3333, 0.6667, 0.1115], ["Ga", 0.3333, 0.1667, 0.1115], ["Ga", 0.5, 0.5, 0.1115], ["Ga", 0.6667, 0.8333, 0.1115], ["Ga", 0.5, 0.0, 0.1115], ["Ga", 0.6667, 0.3333, 0.1115], ["Ga", 0.8333, 0.6667, 0.1115], ["Ga", 0.8333, 0.1667, 0.1115], ["N", 0.1667, 0.6667, 0.1252], ["N", 0.3333, 1.0, 0.1252], ["N", 0.1667, 0.1667, 0.1252], ["N", 0.3333, 0.5, 0.1252], ["N", 0.5, 0.8333, 0.1252], ["N", 0.5, 0.3333, 0.1252], ["N", 0.6667, 0.6667, 0.1252], ["N", 0.8333, 1.0, 0.1252], ["N", 0.6667, 0.1667, 0.1252], ["N", 0.8333, 0.5, 0.1252], ["N", 0.0, 0.8333, 0.1252], ["N", 1.0, 0.3333, 0.1252], ["Ga", 0.1667, 0.6667, 0.1672], ["Ga", 0.3333, 1.0, 0.1672], ["Ga", 0.1667, 0.1667, 0.1672], ["Ga", 0.3333, 0.5, 0.1672], ["Ga", 0.5, 0.8333, 0.1672], ["Ga", 0.5, 0.3333, 0.1672], ["Ga", 0.6667, 0.6667, 0.1672], ["Ga", 0.8333, 1.0, 0.1672], ["Ga", 0.6667, 0.1667, 0.1672], ["Ga", 0.8333, 0.5, 0.1672], ["Ga", 0.0, 0.8333, 0.1672], ["Ga", 1.0, 0.3333, 0.1672], ["N", 0.0, 0.5, 0.1809], ["N", 0.1667, 0.8333, 0.1809], ["N", 0.0, 0.0, 0.1809], ["N", 0.1667, 0.3333, 0.1809], ["N", 0.3333, 0.6667, 0.1809], ["N", 0.3333, 0.1667, 0.1809], ["N", 0.5, 0.5, 0.1809], ["N", 0.6667, 0.8333, 0.1809], ["N", 0.5, 0.0, 0.1809], ["N", 0.6667, 0.3333, 0.1809], ["N", 0.8333, 0.6667, 0.1809], ["N", 0.8333, 0.1667, 0.1809], ["Ga", 0.0, 0.5, 0.2229], ["Ga", 0.1667, 0.8333, 0.2229], ["Ga", 0.0, 0.0, 0.2229], ["Ga", 0.1667, 0.3333, 0.2229], ["Ga", 0.3333, 0.6667, 0.2229], ["Ga", 0.3333, 0.1667, 0.2229], ["Ga", 0.5, 0.5, 0.2229], ["Ga", 0.6667, 0.8333, 0.2229], ["Ga", 0.5, 0.0, 0.2229], ["Ga", 0.6667, 0.3333, 0.2229], ["Ga", 0.8333, 0.6667, 0.2229], ["Ga", 0.8333, 0.1667, 0.2229], ["N", 0.1667, 0.6667, 0.2367], ["N", 0.3333, 1.0, 0.2367], ["N", 0.1667, 0.1667, 0.2367], ["N", 0.3333, 0.5, 0.2367], ["N", 0.5, 0.8333, 0.2367], ["N", 0.5, 0.3333, 0.2367], ["N", 0.6667, 0.6667, 0.2367], ["N", 0.8333, 1.0, 0.2367], ["N", 0.6667, 0.1667, 0.2367], ["N", 0.8333, 0.5, 0.2367], ["N", 0.0, 0.8333, 0.2367], ["N", 1.0, 0.3333, 0.2367], ["H", 0.3333, 1.0, 0.2586], ["H", 0.1667, 0.1667, 0.2586], ["H", 0.3333, 0.5, 0.2586], ["H", 0.5, 0.8333, 0.2586], ["H", 0.6667, 0.6667, 0.2586], ["H", 0.6667, 0.1667, 0.2586], ["H", 0.8333, 0.5, 0.2586], ["H", 0.0, 0.8333, 0.2586], ["H", 1.0, 0.3333, 0.2586], ["Zr", 0.7369, 0.7573, 0.6722], ["O", 0.7323, 0.0182, 0.684], ["O", 0.7826, 0.502, 0.8551], ["O", 0.765, 0.6781, 0.8037], ["Zr", 0.8027, 0.8657, 0.8186], ["O", 0.1778, 0.1018, 0.694], ["O", 0.1456, 0.6614, 0.7501], ["O", 0.1481, 0.3191, 0.9609], ["O", 0.238, 0.456, 0.7475], ["O", 0.2657, 0.6312, 0.6982], ["O", 0.7825, 0.7734, 0.9019], ["Nb", 0.1174, 0.9696, 0.6618], ["O", 0.4206, 0.8603, 0.8495], ["O", 0.5068, 0.4051, 0.8028], ["Zr", 0.6657, 0.1158, 0.9247], ["O", 0.9826, 0.7939, 0.7447], ["Nb", 0.7127, 0.2738, 0.7442], ["O", 0.3004, 0.6932, 0.6402], ["Zr", 0.6423, 0.934, 0.7235], ["O", 0.5314, 0.997, 0.9633], ["O", 0.5264, 0.0401, 0.7046], ["O", 0.331, 0.5976, 0.8141], ["O", 0.7593, 0.3236, 0.91], ["Nb", 0.0584, 0.3333, 0.7542], ["O", 0.4918, 0.6008, 0.9046], ["Nb", 0.3558, 0.8638, 0.9432], ["O", 0.7496, 0.4832, 0.7368], ["O", 0.7441, 0.3162, 0.692], ["O", 0.6268, 0.8662, 0.8057], ["O", 0.3533, 0.1997, 0.9608], ["Zr", 0.0017, 0.9722, 0.726], ["O", 0.2806, 0.1356, 0.6414], ["Nb", 0.9856, 0.1713, 0.8728], ["O", 0.9283, 0.3911, 0.741], ["O", 0.6509, 0.332, 0.9599], ["Zr", 0.3985, 0.6144, 0.7232], ["O", 0.5066, 0.5, 0.9622], ["O", 0.5295, 0.0421, 0.6423], ["O", 0.22, 0.029, 0.7479], ["Zr", 0.3659, 0.0735, 0.7105], ["O", 0.5426, 0.5269, 0.7472], ["O", 0.6116, 0.1087, 0.8783], ["O", 0.185, 0.3236, 0.6434], ["Zr", 0.0211, 0.8624, 0.8878], ["O", 0.7241, 0.1144, 0.7487], ["O", 0.483, 0.4267, 0.8598], ["Zr", 0.9504, 0.6609, 0.821], ["O", 0.8894, 0.7784, 0.8502], ["O", 0.4774, 0.7907, 0.7443], ["O", 0.2278, 0.8936, 0.689], ["Zr", 0.1377, 0.4452, 0.8294], ["O", 0.6614, 0.4914, 0.9125], ["Nb", 0.5178, 0.37, 0.9405], ["O", 0.6096, 0.9084, 0.9143], ["O", 0.0344, 0.4855, 0.9092], ["Zr", 0.1385, 0.6441, 0.8819], ["O", 0.6981, 0.3541, 0.6406], ["Zr", 0.6841, 0.5979, 0.8722], ["O", 0.3597, 0.7112, 0.9602], ["Nb", 0.4804, 0.755, 0.8306], ["O", 0.9844, 0.9743, 0.7935], ["O", 0.5995, 0.249, 0.8341], ["O", 0.4457, 0.2475, 0.6853], ["O", 0.5199, 0.2411, 0.7367], ["Zr", 0.0057, 0.3255, 0.936], ["O", 0.2962, 0.1303, 0.8068], ["Zr", 0.3784, 0.9882, 0.8789], ["O", 0.1396, 0.8342, 0.6395], ["O", 0.9772, 0.6011, 0.6964], ["O", 0.0402, 0.1702, 0.7409], ["O", 0.6137, 0.7207, 0.8501], ["Zr", 0.1794, 0.1336, 0.9307], ["O", 0.9936, 0.5325, 0.6439], ["Nb", 0.1558, 0.985, 0.7862], ["O", 0.6671, 0.8012, 0.6394], ["O", 0.0407, 0.0242, 0.9594], ["O", 0.5844, 0.7322, 0.6992], ["O", 0.9449, 0.8683, 0.6871], ["O", 0.3832, 0.4351, 0.6973], ["O", 0.1589, 0.8317, 0.8647], ["O", 0.0595, 0.5742, 0.8397], ["Nb", 0.4483, 0.2693, 0.8316], ["O", 0.9014, 0.5727, 0.7834], ["Nb", 0.3299, 0.3215, 0.6634], ["O", 0.8241, 0.1777, 0.9581], ["Nb", 0.9799, 0.6213, 0.7399], ["O", 0.4706, 0.4459, 0.6404], ["O", 0.2074, 0.8513, 0.9626], ["Zr", 0.8628, 0.521, 0.9325], ["O", 0.9326, 0.304, 0.853], ["O", 0.6758, 0.7995, 0.9618], ["O", 0.4551, 0.0499, 0.9199], ["O", 0.1414, 0.2986, 0.9067], ["Nb", 0.6341, 0.7627, 0.9238], ["Nb", 0.6792, 0.138, 0.6677], ["O", 0.0265, 0.0467, 0.8946], ["O", 0.2002, 0.9812, 0.9112], ["Zr", 0.5575, 0.4197, 0.7136], ["Zr", 0.6717, 0.5075, 0.7766], ["O", 0.1701, 0.2982, 0.8516], ["O", 0.3037, 0.79, 0.9052], ["O", 0.2584, 0.5562, 0.8695], ["O", 0.8246, 0.651, 0.6421], ["O", 0.126, 0.824, 0.8037], ["O", 0.844, 0.6381, 0.961], ["O", 0.6996, 0.5548, 0.6856], ["O", 0.8804, 0.0284, 0.8477], ["O", 0.6928, 0.3208, 0.7801], ["O", 0.8705, 0.1696, 0.9037], ["O", 0.8209, 0.1913, 0.6408], ["Zr", 0.3254, 0.426, 0.8848], ["Zr", 0.1801, 0.6959, 0.6701], ["O", 0.051, 0.335, 0.7944], ["O", 0.809, 0.9134, 0.733], ["O", 0.3517, 0.1357, 0.8628], ["O", 0.9922, 0.9866, 0.6383], ["Zr", 0.7536, 0.2985, 0.8654], ["Nb", 0.8234, 0.4954, 0.6657], ["O", 0.9732, 0.4673, 0.9616], ["O", 0.3744, 0.3033, 0.9121], ["O", 0.973, 0.6741, 0.9033]]}, "definitions": "The barrier for holes is the channel's valence edge less the insulator's, and that for electrons is the insulator's conduction edge less the channel's. By our own rule, the glass's valence edge passes over one filled level for every 20 anions, which in oxides usually puts it 0.2 to 0.7 eV under the highest, and with nitrogen can put it further. Its conduction edge passes over up to as many empty levels that are spread over fewer than ten atoms.", "run_times": ["r²SCAN and HSE06 on the channel's crystal (4 atoms): 11 s on 16 vCPUs (Intel Xeon).", "melt, quench and vibrations of the glass with PET-MAD, 6 runs (96 atoms): 1,374 to 2,342 s each on 4 vCPUs (AMD EPYC).", "r²SCAN relaxation of the glass in the DFT code, 6 runs (96 atoms): 196 to 757 s each on 16 vCPUs (Intel Xeon).", "levels of the glass in the DFT code, once with HSE06 and twice with dielectric-dependent PBE0, 6 runs (96 atoms): 239 to 352 s each on 16 vCPUs (AMD EPYC, Intel Xeon).", "melt and quench of the insulator on the channel with PET-MAD, 10 runs (289 atoms): 1,185 to 1,449 s each on 16 vCPUs (AMD EPYC).", "r²SCAN relaxation of the stack in the DFT code, 10 runs (379 atoms): 401 to 1,022 s each on 16 vCPUs (Intel Xeon)."]}